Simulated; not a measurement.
{"formula": "Pt2CuGa", "space_group": "I4/mmm", "property": "relaxed structure and formation energy", "method": {"name": "r²SCAN", "program": "our DFT code", "known_error": "On alloys and other crystals with few anions or none in our tests, it missed measured formation enthalpies by 0.05 eV per atom and volumes by 1.5% on average. Its competing phases and elements may have used any of our builds. Put on one zero, their energies agreed within 0.13 meV per atom in nine of ten, but about one magnetic run in fifty ended in another state."}, "notes": ["A learned potential took the relaxation's first steps, and DFT finished it. No distortion of lower symmetry was looked for, except any that an order of spins or orbitals brings, so the crystal may be unstable against one.", "The values with spin–orbit coupling rest on a further run, with no atom moved. All the others leave it out. In our tests on six compounds, our DFT code and VASP differed by 0.01 eV per atom on average in the coupling's effect on the formation energy.", "The hull is built from a list of measured and predicted phases of these elements, in the same method. Most of those were relaxed by a learned potential and then loosely by DFT, which in a few left the potential's cell as it was.", "In our tests the cohesive energies of 22 transition metals missed by 0.4 eV per atom on average, and a compound carries its elements' errors in proportion.", "The states at the Fermi level are averaged over about 0.1 eV.", "The formation energy is relative to fcc Pt, fcc Cu and α-Ga."], "structure": {"cell": {"a": 3.999, "c": 6.967}, "sites": [["Pt", "4d", 0, 0.5, 0.25], ["Cu", "2a", 0, 0, 0], ["Ga", "2b", 0, 0, 0.5]], "relaxed_in": "r²SCAN", "before_relaxation": {"source": "a calculated one from the Open Quantum Materials Database", "space_group": "I4/mmm", "cell": {"a": 4.035, "c": 7.038}, "sites": [["Pt", "4d", 0, 0.5, 0.25], ["Cu", "2a", 0, 0, 0], ["Ga", "2b", 0, 0, 0.5]]}}, "values": {"formation_energy_eV_per_atom": -0.521, "energy_above_hull_meV_per_atom": 0, "cohesive_energy_eV_per_atom": 5.04, "band_gap_eV": 0.0, "states_at_fermi_level_per_eV_per_atom": 0.24, "unenhanced_sommerfeld_coefficient_mJ_per_K2_per_mol_of_atoms": 0.57, "density_g_per_cm3": 15.6, "volume_Å3_per_atom": 13.93, "magnetic_order": "none", "formation_energy_with_spin_orbit_eV_per_atom": -0.491, "band_gap_with_spin_orbit_eV": 0.0, "states_at_fermi_level_with_spin_orbit_per_eV_per_atom": 0.24, "dimensions_of_bonding": 3, "is_polar": false, "nearest_neighbours_Å": {"Pt–Cu": 2.65, "Pt–Ga": 2.65}, "neighbours": {"Pt": "4 Cu at 2.65 Å, 4 Ga at 2.65 Å and 4 Pt at 2.83 Å [cuboctahedron]", "Cu": "8 Pt at 2.65 Å and 4 Ga at 2.83 Å [cuboctahedron]", "Ga": "8 Pt at 2.65 Å and 4 Cu at 2.83 Å [cuboctahedron]"}, "shortest_distances_of_other_pairs_Å": {"Cu–Cu": 4.0, "Ga–Ga": 4.0}, "lowest_mixture_of_other_formulas": [{"formula": "Pt3Cu2Ga", "space_group": "C2/m", "share_of_atoms": 0.75, "formation_energy_eV_per_atom": -0.419, "structure_is_from": "our own calculations"}, {"formula": "PtGa", "space_group": "P6_3/mmc", "share_of_atoms": 0.25, "formation_energy_eV_per_atom": -0.708, "structure_is_from": "Alexandria"}], "energy_above_that_mixture_meV_per_atom": -30}, "notes_on_the_results": {"notes": ["Another structure of this formula, one from the Materials Project in space group P4/mmm, lies 6 meV per atom above the crystal.", "The relaxed crystal is itself among the listed phases, one from OQMD.", "No lower state came from starting with parallel spins."]}, "run_times": {"relaxation_and_ground_state": ["The learned potential PET-MAD, first guess at the structure, which DFT may not use (4 atoms): 10 s on 4 vCPUs (AMD EPYC).", "Our DFT code, r²SCAN single point, 4 runs (4 atoms): from 8 s (200 k-points, spin-polarised) to 9 s (600 k-points, spin-polarised, light settings) on 4 vCPUs (Intel Xeon), summing to 34 s.", "Our DFT code, r²SCAN relaxation (4 atoms, 800 k-points, 6 steps): 18 s on 4 vCPUs (Intel Xeon).", "Our DFT code, r²SCAN relaxation (4 atoms, 3,888 k-points, 6 steps): 12 s on 16 vCPUs (Intel Xeon).", "Our DFT code, r²SCAN single point with band energies (4 atoms, 800 k-points, bands at 336 k-points): 16 s on 4 vCPUs (Intel Xeon).", "Our DFT code, r²SCAN single point with density of states (4 atoms, 15×15×15 k-mesh): 22 s on 4 vCPUs (Intel Xeon).", "Our DFT code, r²SCAN+SOC single point with density of states (4 atoms, 15×15×15 k-mesh): 11 s on 16 vCPUs (AMD EPYC).", "Together these used 13 vCPU-minutes."]}}